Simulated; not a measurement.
{"formula": "BaF2", "space_group": "Pnma", "property": "vacancy", "of": {"defect": "Ba vacancy", "charge": 0}, "method": {"name": "r²SCAN supercell, relaxed in a fixed cell", "program": "dft", "known_error": "In 25 pure metals the vacancy's energy was 0.3 eV from the measured one on average and up to 1.1 eV off, and five vacancies other than O's in compounds with a gap were 0.2 to 1.1 eV too low; no alloy or metallic compound was checked, and of magnetic compounds only two oxides, whose O vacancies were 0.3 and 0.9 eV too high."}, "notes": ["It is in a supercell of 72 atoms that repeats every 10.4 Å.", "In the compound the chemical potential of Ba is at most its element's, and wherever it is lower, the vacancy costs less by as much.", "Only the neutral defect was calculated, though in a crystal with a gap a charged one may cost less.", "The remaining notes are on the crystal's structure and ground state.", "A real form can lie above another if it is made at high pressure or temperature. DFT can also misrank two forms, as r²SCAN puts rutile above anatase, and hcp Co above bcc.", "The gap of a halide in r²SCAN is typically 25 to 35% too narrow, by our tests."], "caution": "Some of these results are doubtful; see the notes after them.", "structure": {"cell": {"a": 6.692, "b": 4.042, "c": 7.929}, "sites": [["Ba", "4c", 0.2492, 0.25, 0.1161], ["F", "4c", 0.3578, 0.25, 0.4308], ["F", "4c", 0.4699, 0.25, 0.8305]], "relaxed_in": "r²SCAN", "starting_structure": "a calculated one from the Materials Project"}, "values": {"formation_energy_with_its_atom_put_in_its_element_eV": 14.27, "the_same_with_no_atom_moved_eV": 15.09, "element_as": "bcc Ba (space group Im-3m)", "change_of_net_moment_muB": 2.0}, "ground_state": {"method": "r²SCAN", "program": "dft", "energy_above_hull_meV_per_atom": 20, "magnetic_order": "none"}, "notes_on_the_results": {"notes": ["Relaxing moves the nearest atoms: 9 F by between 0.02 Å inwards and 0.40 Å outwards.", "The crystal's gap in r²SCAN is 7.75 eV, and the vacancy leaves 2.0 holes in the valence band or near it. Electrons or holes crowd the band of so small a cell, and an estimate of that, 0.03 eV, has been taken off the energy.", "Many real oxides, nitrides and halides trap a hole on one or two anions beside a cation's vacancy, and a functional without exact exchange tends to spread it. So such a vacancy's empty levels may lie much deeper in the gap, and nothing here shows that it is a shallow acceptor.", "A learned potential (PET-OMat) gave DFT its first guess. It also pushed the atoms around this vacancy to look for other minima, and the lowest that it reached in that way led DFT to the same energy as another starting structure. From the undistorted crystal, DFT reached the same energy. Four further starting structures for DFT had a new bond between two of the vacancy's anions. Those gave no clearly lower form.", "The remaining notes are on the crystal's structure and ground state.", "The crystal lies 20 meV per atom above another structure of this formula, a measured one (COD 9009004) in space group Fm-3m."]}, "run_times": {"this_property": ["The learned potential PET-OMat, relaxations of a supercell with a vacancy (71 atoms, 1 defect position): 55 s on 16 vCPUs (AMD EPYC).", "r²SCAN relaxation in a fixed cell, 15 runs (4 k-points): from 21 s (72 atoms, 5 steps) to 95 s (71 atoms, spin-polarised, 5 steps) on 16 vCPUs (Intel Xeon), summing to 15 min.", "r²SCAN single point, 30 runs (71 atoms, spin-polarised): from 23 s to 1.8 min (both of those: 4 k-points) on 16 vCPUs, summing to 27 min.", "r²SCAN single point, 2 runs (12 atoms): 9 s (24 k-points) and 16 s (96 k-points) on 4 vCPUs (Intel Xeon).", "Together these used 11 vCPU-hours.", "Its runs, timed or not, include those on the perfect crystal, but not any shared ones behind its element's energy."]}}